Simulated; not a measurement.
{"step": "Ni(PF3)3* → Ni(PF3)2* + PF3*", "face": "Ni₂Al₃(10-11)", "about": "Part of a network of reactions for the thermal atomic layer deposition of Ni2Al3 on itself. The slab was cut from the crystal at rev-vdW-DF2's lattice (a = 4.023, c = 4.895 Å), and is 8.5 Å thick, with its lowest 56% of atoms held and Al outermost. In rev-vdW-DF2 it had the lowest surface energy of 27 endings of 9 low-index faces that aren't polar, each in its smallest cell, at chemical potentials midway between those of the film's equilibria with its two neighbouring solids. In rev-vdW-DF2's tests of this slab with Cl, CO and an adatom, a finer k-mesh than the energies' moved an energy of adsorption by up to 0.01 eV (0.9%), a wider cell (where the site was the same) by 0.01 eV (0.9%), and more held layers by 0.04 eV (2.9%), where the percentages are of those energies' mean size.", "method": "Plane-wave PAW DFT in our DFT code. rev-vdW-DF2 made the structures and vibrations, from starts that learned potentials proposed, and r²SCAN+rVV10, optB88-vdW and RPBE are single points on those structures. optB88-vdW is close kin to rev-vdW-DF2, so their agreement shows little, and RPBE has no dispersion, so it binds large fragments too weakly. A star marks what is adsorbed. Each fragment is alone in its cell on a clean face, where a film that grows is crowded and rough. Energies are electronic, with no zero-point energy unless they say so. The slab is Al96Ni48, with its lowest 80 atoms held, in a cell of 1.93 nm² by 27.5 Å, with a dipole correction. Its k-mesh is 2×2 shifted for structures and 3×3 for energies, which are extrapolated from a Gaussian smearing of 0.2 eV. Each energy had a search for lower electronic states. rev-vdW-DF2's also tested for a magnet, and the other methods have spin only where it found one. Wavenumbers are with the slab held still, so by the reduced mass the stretch of a bond to one of its atoms is too low, by up to about half where that atom is much the lighter. Reactants and products are each at their lowest found, and apart, from runs that aren't among those timed here. Atoms count as bonded within 1.22 times the sum of their covalent radii plus 0.1 Å, and hollows of different stacking aren't told apart.", "search": "The learned potential PET-MAD began 36 scans and 80 guesses with the bonds half made, and refined the lowest, which it also tried at 24 other places. Another learned potential climbed from 32 copies of the lowest tops. DFT tried 3 of the lowest paths, and a lower one may exist. Moves between sites and conformers are taken to be faster than the step. One calculator jumped between all these structures, which is the likely cause of any warning on its trajectory's energy.", "known_errors": ["Against 15 barriers of small molecules on Ru, Rh, Ir and NiAl, derived from measurements (three are those of functionals that match molecular beams, one of them RPBE), the mean absolute error was 0.41 eV (46% of the mean size) in rev-vdW-DF2, 0.50 (55%) in r²SCAN+rVV10, 0.35 (39%) in optB88-vdW and 0.16 (18%) in RPBE. On average rev-vdW-DF2 put the 7 from the gas 0.56 eV (77%) too low, the 5 splittings on the surface 0.29 eV (31%) too low and the 3 recombinations 0.28 eV (22%) too high. In rev-vdW-DF2, 29 differences between them of over 0.2 eV (0.87 on average) were 58% off, and 86% had the right sign. So rev-vdW-DF2 missed our pass mark (0.2 eV and 25%, with differences under 50% off and 85% right in sign). RPBE met it. Trends between faces are barely tested. No measured case had a halogen, a precursor or a large ligand, or was on Mo or a silicide.", "In all 26 whole reactions that were checked against tabulated enthalpies (of metal halides, carbonyls and RuO₄), all four methods put the way from the gaseous precursor to the film too far uphill, by a mean 1.6 to 1.9 eV a molecule (47% to 57% of the mean size). Their spread doesn't show this error, and how it's shared among the steps is unknown.", "A random 162 steps were searched again on PET-MAD alone, about three times as hard and from another seed. In rev-vdW-DF2 its top was over 0.1 eV lower (about 14% of a typical barrier) in 24, and that much higher in 11. Only 10 of the lower ones were converged saddles that lead to the products, and those were at most 0.5 eV lower.", "As a test of the program alone, VASP made r²SCAN+rVV10 single points on the same structures for 1099 steps of smaller fragments without spin. Its barriers differed from our DFT code's by a mean 0.004 eV (0.6% of their mean size), and by at most 0.03."], "outcome": "In DFT a rough band between a minimum of the reactants and one of the products showed no saddle above both, so the top is the highest minimum on it.", "top_above_the_reactants_eV": {"rev-vdW-DF2": 0.03, "r²SCAN+rVV10": -0.05, "optB88-vdW": 0.05, "RPBE": 0.2, "range": "0.25 eV, of values near zero (0.10 eV without RPBE)"}, "reaction_energy_eV": {"rev-vdW-DF2": -2.0, "r²SCAN+rVV10": -2.06, "optB88-vdW": -2.03, "RPBE": -1.81, "range": "0.25 eV, 13% of their mean size (0.06 eV without RPBE)", "signs": "agree"}, "rates": {"about": "By transition-state theory, at kT/h over the highest in free energy of the top and the two sides, with no tunnelling, diffusion or count of equivalent paths. Where two fragments meet, a constant is per site, and is to be multiplied by both coverages. The adsorbate's atoms vibrate harmonically on a rigid slab, with imaginary modes and those under 50 cm⁻¹ raised to that, which understates the entropy of what is loosely bound.", "°C": [200, 300, 400], "forward": {"rev-vdW-DF2_zero_point_change_to_the_top_eV": -0.01, "rev-vdW-DF2_prefactor_over_the_top_at_300_°C_per_s": "1.1e+13", "log10_rate_constant_per_s": {"rev-vdW-DF2": [12.8, 12.9, 13.0], "r²SCAN+rVV10": [13.0, 13.1, 13.1], "optB88-vdW": [12.5, 12.7, 12.8], "RPBE": [11.0, 11.4, 11.7], "range": [2.0, 1.7, 1.4], "range_without_RPBE": [0.5, 0.4, 0.3]}}, "backward": {"rev-vdW-DF2_zero_point_change_to_the_top_eV": 0.03, "rev-vdW-DF2_prefactor_over_the_top_at_300_°C_per_s": "2.1e+13", "log10_rate_constant_per_s": {"rev-vdW-DF2": [-8.7, -4.8, -2.1], "r²SCAN+rVV10": [-9.1, -5.2, -2.4], "optB88-vdW": [-9.3, -5.3, -2.5], "RPBE": [-8.5, -4.6, -1.9], "range": [0.8, 0.7, 0.6], "range_without_RPBE": [0.6, 0.5, 0.4]}}}, "in_rev-vdW-DF2": {"apart": {"Ni(PF3)3*": "Ni to 2 Al; F to 1 Al", "Ni(PF3)2*": "Ni to 4 Al", "PF3*": "F to 1 Al (×2); P to 3 Al"}, "along_the_path": {"before": {"eV_against_the_top_on_the_structures_mesh": 0.0, "parting_Ni1–P7_Å": 2.4, "bonded": "Ni to 4 Al; P to 1 Al"}, "top": {"eV_against_the_top_on_the_structures_mesh": 0.0, "parting_Ni1–P7_Å": 2.4, "bonded": "Ni to 4 Al; P to 1 Al"}, "after": {"eV_against_the_top_on_the_structures_mesh": -0.6, "parting_Ni1–P7_Å": 3.8, "bonded": "Ni to 4 Al; P to 2 Al"}}, "at_the_top": {"bonds_to_the_slab_Å": {"Ni1–Al(s)": [2.47, 2.6, 2.6, 2.85], "P7–Al(s)": [2.44]}, "own_bonds_Å": {"Ni1–P3": 2.1, "F2–P3": 1.6, "P3–F4": 1.58, "P3–F5": 1.59, "Ni1–P7": 2.4, "F6–P7": 1.62, "P7–F8": 1.64, "P7–F9": 1.62, "Ni1–P11": 2.1, "F10–P11": 1.6, "P11–F12": 1.59, "P11–F13": 1.58}, "bader_charge_e": -1.9, "bader_charges_e": {"Ni1": -0.96, "F2": -0.83, "P3": 2.28, "F4": -0.78, "F5": -0.81, "F6": -0.81, "P7": 1.73, "F8": -0.79, "F9": -0.81, "F10": -0.83, "P11": 2.28, "F12": -0.81, "F13": -0.78}, "work_function_eV": {"clean": 3.88, "with_it": 4.49}, "largest_move_of_a_slab_atom_Å": 0.37, "wavenumbers_cm-1": "15 31 36 42 46 53 64 76 85 93 110 121 129 160 170 184 187 203 224 249 293 298 332 342 345 358 398 469 482 487 640 682 731 747 756 788 798 804 848", "structure_Å": "Ni1 0.00 0.00 1.86; F2 2.97 1.05 2.68; P3 1.41 1.03 3.02; F4 1.58 0.59 4.53; F5 1.27 2.59 3.29; F6 -1.91 2.90 2.87; P7 -1.87 1.30 2.61; F8 -1.48 1.08 4.18; F9 -3.36 0.74 2.93; F10 0.10 -3.13 2.73; P11 -0.48 -1.67 3.03; F12 -1.99 -2.12 3.25; F13 -0.07 -1.65 4.55; Al(s) -1.17 -1.35 -0.04; Al(s) 0.80 1.59 -0.04; Al(s) -1.91 1.27 0.17; Al(s) 1.49 -1.00 0.17"}}, "notes": ["Whatever has over nine atoms other than H is in a wider cell than the rest. Each energy is taken against its own cell's clean slab.", "In r²SCAN+rVV10 the top lies below the reactants or the products, so the barrier is only the rise to the higher of those."], "run_times": ["a search for a fragment's poses with the learned potential PET-MAD (157 atoms): 1,668 s on 16 vCPUs (Intel Xeon).", "a search for a step's saddles with the learned potential PET-MAD (157 atoms): 9,982 s on 16 vCPUs (Intel Xeon).", "rev-vdW-DF2 search for a saddle and its ends in our DFT code, with the learned potential PET-MAD choosing the steps, 2 runs (157 atoms): 573 to 11,709 s each on 16 vCPUs (AMD EPYC, Intel Xeon).", "rev-vdW-DF2 relaxation of a slab in our DFT code (144 atoms): 128 s on 16 vCPUs (Intel Xeon).", "rev-vdW-DF2 single point on a slab in our DFT code, with a search for lower electronic states, 2 runs (144 atoms): 99 to 707 s each on 16 vCPUs (AMD EPYC, Intel Xeon).", "r²SCAN+rVV10 single point on a slab in our DFT code, with a search for lower electronic states, 2 runs (144 to 157 atoms): 297 to 380 s each on 16 vCPUs (AMD EPYC, Intel Xeon).", "optB88-vdW single point on a slab in our DFT code, with a search for lower electronic states, 2 runs (144 to 157 atoms): 102 to 152 s each on 16 vCPUs (AMD EPYC).", "RPBE single point on a slab in our DFT code, with a search for lower electronic states, 2 runs (144 to 157 atoms): 76 to 133 s each on 16 vCPUs (AMD EPYC, Intel Xeon).", "searches for saddles and their ends with a learned potential, and not DFT (157 atoms): 20 s on one shared H100.", "a run of our DFT code that needed more memory (157 atoms): 372 s on 16 vCPUs (AMD EPYC).", "rev-vdW-DF2 single point on a slab in our DFT code, with a search for lower electronic states (157 atoms): 307 s on 32 vCPUs (AMD EPYC).", "rev-vdW-DF2 force constants of an adsorbate by finite differences in our DFT code, 3 runs (157 atoms): 854 to 1,596 s each on 16 vCPUs (Intel Xeon)."]}